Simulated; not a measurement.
{"formula": "VC10N2H8F3", "space_group": "I222", "property": "refractive index and optical absorption", "method": {"name": "r²SCAN+rVV10 by independent particles, moved to HSE06's gap, without excitons, local fields, phonons or spin–orbit coupling", "program": "dft", "known_error": "We have no test on magnets, and in our tests on 54 other crystals with direct gaps over 1.2 eV, it missed the refractive index measured below the gap by 3% on average."}, "notes": ["The onsets share the error of HSE06's gap. In our tests on 44 magnetic insulators of 3d metals, HSE06 missed the measured gap, mostly an edge of absorption, by 0.7 eV on average, and was usually too wide.", "The remaining notes are on the crystal's structure and ground state.", "Without a U, the gap in r²SCAN+rVV10 of a compound with moments on an open d shell can be several times too narrow.", "r²SCAN+rVV10 can choose the wrong magnetic order, or give one to a crystal that really has none."], "caution": "Some of these results are doubtful; see the notes after them.", "values": {"refractive_index_at_long_wavelengths": 1.79, "electronic_permittivity": 3.24, "refractive_index_at_589_nm": 1.86, "refractive_index_at_589_nm_by_polarisation": {"along a": 1.56, "along b": 1.83, "along c": 2.19}, "birefringence_at_long_wavelengths": 0.485, "birefringence_at_589_nm": 0.621, "abbe_number": 11, "onset_of_direct_absorption_at_1_per_μm_eV": 2.82, "onset_above_band_gap_eV": 0.01, "onset_of_direct_absorption_at_10_per_μm_eV": 3.25, "direct_absorption_at_589_nm_per_μm": 0, "efficiency_of_an_ideal_solar_cell_0.5_μm_thick_by_direct_absorption_percent": 6.0}, "structure": {"cell": {"a": 3.846, "b": 10.69, "c": 11.283}, "sites": [["N", "4i", 0, 0, 0.1877], ["H", "8k", 0.1985, 0.1888, 0.4164], ["H", "8k", 0.1913, 0.1794, 0.1954], ["V", "2a", 0, 0, 0], ["C", "4i", 0, 0, 0.4348], ["C", "8k", 0.1066, 0.1008, 0.2487], ["C", "8k", 0.1069, 0.1054, 0.3712], ["F", "2b", 0.5, 0, 0], ["F", "4g", 0, 0.1743, 0]], "relaxed_in": "r²SCAN+rVV10", "starting_structure": "a measured one from the Crystallography Open Database"}, "ground_state": {"method": "r²SCAN+rVV10", "program": "dft", "energy_above_hull_meV_per_atom": 182, "magnetic_order": "antiferromagnetic"}, "notes_on_the_results": {"notes": ["Every transition is moved up by 1.66 eV, which makes the least direct gap 2.82 eV, as in HSE06. That is also its band gap, to within 0.02 eV.", "The transition across r²SCAN+rVV10's least direct gap is forbidden or nearly so: its Kane energy 2|p|²/m is under 0.01 eV. The first transition at that point whose mean Kane energy is 1 eV or more lies 3.00 eV higher.", "Some polarisation reaches 1 per μm at 2.82 eV, and each has done so by 4.31 eV. But they don't all reach it at once until 4.69 eV. By axis, it is first reached at 3.25 eV along a, 4.31 eV along b and 2.82 eV along c.", "Up to 10 eV, the mean ε₂, smoothed, has 6 peaks, of which the lowest in energy and the most prominent are 2.5 at 3.3 eV, 8.4 at 6.0 eV, 7.5 at 7.3 eV and 2.1 at 8.6 eV.", "The mean indices, the absorption, its onsets and the efficiency are from n and k averaged over the three principal polarisations, whose permittivities are the eigenvalues of the complex tensor. The electronic permittivity is the mean of those eigenvalues in the static limit, and so needn't be the mean index squared.", "Sunlight (AM1.5G) offers 3.0 mA/cm² above the band gap of 2.82 eV, of which a film 500 nm thick on a mirror, with no reflection at its front, absorbs 2.6. With only the radiative loss of a perfect absorber with that gap, a film's efficiency would be 6.0%. That is as uncertain as the absorption near the edge.", "The shift exceeds the gap that it corrects, so the strength of the absorption near the edge is uncertain. Where that absorption is strong, the index is uncertain too, even at long wavelengths. In a magnet one shift for all transitions is crude, and those within an ion's own shell, which colour many such crystals, are missing. Local fields would lower the index and the absorption most for light polarised perpendicular to its layers. In our tests on four layered semiconductors, that index less the one within the layers was 0.2 to 0.6 too high, so a large birefringence may be half the real one, and a small one many times too small or of the wrong sign."]}, "run_times": {"this_property": ["HSE06 single point with band energies (48 atoms, 18 k-points, bands at 6 k-points, spin-polarised): 1.9 min on 16 vCPUs (AMD EPYC).", "r²SCAN+rVV10 single point with independent-particle optics, 2 runs (48 atoms, 96 k-points, spin-polarised): 87 s (1 k-point for the optics, 68 empty bands) and 24 min (124 empty bands) on 16 vCPUs (AMD EPYC).", "Together these used 7.4 vCPU-hours."]}}